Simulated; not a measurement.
{"formula": "LaIrGe3", "space_group": "I4mm", "property": "vacancy", "of": {"defect": "Ir vacancy", "charge": 0}, "method": {"name": "r²SCAN supercell, relaxed in a fixed cell", "program": "dft", "known_error": "In 25 pure metals the vacancy's energy was 0.3 eV from the measured one on average and up to 1.1 eV off; no alloy or metallic compound was checked, and of magnetic compounds only two oxides, whose O vacancies were 0.3 and 0.9 eV too high."}, "notes": ["It is in a supercell of 50 atoms that repeats every 10.0 Å.", "In the compound the chemical potential of Ir is at most its element's, and wherever it is lower, the vacancy costs less by as much.", "The values leave out spin–orbit coupling."], "values": {"formation_energy_with_its_atom_put_in_its_element_eV": 2.71, "the_same_with_no_atom_moved_eV": 2.84, "element_as": "fcc Ir (space group Fm-3m)", "change_of_net_moment_muB": 0.0}, "structure": {"cell": {"a": 4.452, "c": 10.092}, "sites": [["La", "2a", 0, 0, 0], ["Ir", "2a", 0, 0, 0.3397], ["Ge", "2a", 0, 0, 0.5781], ["Ge", "4b", 0, 0.5, 0.2365]], "relaxed_in": "r²SCAN", "starting_structure": "a calculated one from the Materials Project"}, "ground_state": {"method": "r²SCAN", "program": "dft", "energy_above_hull_meV_per_atom": 0, "magnetic_order": "none"}, "notes_on_the_results": {"notes": ["Relaxing moves the nearest atoms: 5 Ge by 0.11 Å inwards on average.", "A learned potential (PET-OMat) gave DFT its first guess, and found no other low minimum by pushing the atoms around this vacancy."]}, "run_times": {"this_property": ["The learned potential PET-OMat, relaxations of a supercell with a vacancy (49 atoms, 1 defect position): 37 s on 16 vCPUs (AMD EPYC).", "r²SCAN relaxation in a fixed cell, 2 runs (18 k-points): 71 s (49 atoms, 6 steps) and 3.5 min (50 atoms, 5 steps) on 16 vCPUs (Intel Xeon).", "r²SCAN single point, 5 runs: from 19 s (5 atoms, 1,500 k-points) to 9.6 min (49 atoms, 150 k-points) on 16 vCPUs (Intel Xeon), summing to 16 min.", "r²SCAN single point (5 atoms, 180 k-points): 29 s on 4 vCPUs (Intel Xeon).", "Together these used 5.7 vCPU-hours.", "Its runs, timed or not, include those on the perfect crystal, but not any shared ones behind its element's energy."]}}